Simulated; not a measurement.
{"formula": "BiInSe3", "space_group": "Cmc2_1", "property": "piezoelectric response", "method": {"name": "r²SCAN+rVV10, from the Berry phases and stresses of strained cells, the Born charges and the vibrations at Γ, at 0 K, with the response to a field in r²SCAN", "program": "dft", "known_error": "In our tests of r²SCAN on three crystals like wurtzite, d₃₃ was 2 to 20% from the measured one, and a soft crystal's coefficients, or those whose electrons' and atoms' parts largely cancel, can be much further off."}, "notes": ["The coefficients are the independent ones of one domain, in Voigt's notation, with x along a and y in the plane of a and b. e is for a held strain, and d for a free crystal. Both change sign in the inverted crystal.", "The values leave out spin–orbit coupling.", "The remaining notes are on the crystal's structure and ground state.", "Without spin–orbit coupling, the gap in r²SCAN+rVV10 of a compound of Pb, Bi or Po can be far wider than the real one, as it is in PbTe and Bi₂Te₃.", "With spin–orbit coupling a gap in r²SCAN+rVV10 is usually too narrow, so it needn't be nearer the real one than the gap without."], "caution": "Some of these results are doubtful; see the notes after them.", "values": {"largest_longitudinal_e_C_per_m2": null, "largest_longitudinal_d_pC_per_N": null, "largest_shear_d_pC_per_N": null, "size_of_hydrostatic_d_pC_per_N": null, "largest_longitudinal_g_mV_m_per_N": null, "largest_thickness_coupling_k2_percent": null, "largest_shear_thickness_coupling_k2_percent": null, "largest_clamped_film_e31f_C_per_m2": null, "largest_harvesting_figure_GPa": null, "e_C_per_m2": null, "d_pC_per_N": null}, "structure": {"cell": {"a": 3.973, "b": 20.005, "c": 7.055}, "sites": [["Bi", "4a", 0, 0.1527, 0], ["In", "4a", 0, 0.3497, 0.0138], ["Se", "4a", 0, 0.0824, 0.3436], ["Se", "4a", 0, 0.2397, 0.6437], ["Se", "4a", 0, 0.4256, 0.3335]], "relaxed_in": "r²SCAN+rVV10", "starting_structure": "a calculated one from the Alexandria database"}, "ground_state": {"method": "r²SCAN+rVV10", "program": "dft", "energy_above_hull_meV_per_atom": 24, "magnetic_order": "none"}, "notes_on_the_results": {"notes": ["No reliable coefficients were found. With the atoms free, the lowest eigenvalue of the elastic constants, which counts a shear's constant twice, is −16.3 GPa, and still −6.5 GPa with the vibrations and strains stiffened by their likely error, so in this method the structure is mechanically unstable. The lowest eigenvalue belongs to the strain ε₄, with x along a and y in the plane of a and b. What the strained cells gave in r²SCAN+rVV10 follows. Those numbers are for a cell that is held in this shape, and don't count as results. Elastic constants, with the atoms free and no field: C₁₁ = 97.0, C₁₂ = 22.2, C₁₃ = 30.1, C₂₂ = 35.4, C₂₃ = 4.8, C₃₃ = 62.1, C₄₄ = −8.2, C₅₅ = 23.8 and C₆₆ = 14.4 GPa. Piezoelectric stress coefficients, with x along a and y in the plane of a and b: e₁₅ = −0.27, e₂₄ = −0.11, e₃₁ = −0.30, e₃₂ = 0.55 and e₃₃ = 0.68 C/m².", "The lowest vibration at Γ, at 16 cm⁻¹, is too near zero to tell whether the crystal would distort.", "The remaining notes are on the crystal's structure and ground state.", "Another structure of this formula, one built by analogy in space group P2_1/m, lies 22 meV per atom below the crystal."]}, "run_times": {"this_property": ["r²SCAN+rVV10 finite-difference Γ-point phonons with their ground state (10 atoms, 60 k-points): 75 s on 16 vCPUs (AMD EPYC).", "r²SCAN DFPT permittivity and Born charges with their ground state (10 atoms, 60 k-points, 270-point k-mesh for the density and further k-points of its own for the field's response): 86 s on 16 vCPUs (AMD EPYC).", "r²SCAN+rVV10 single point with Berry-phase polarisation, 7 runs (10 atoms, 405 k-points): 18 to 31 s each on 16 vCPUs (AMD EPYC), summing to 3.0 min.", "Together these used 91 vCPU-minutes."]}}